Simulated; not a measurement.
{"formula": "CrPt2", "space_group": "I4/mmm", "property": "relaxed structure and formation energy", "method": {"name": "r²SCAN", "program": "our DFT code", "known_error": "On magnetic metals in our tests, it missed measured formation enthalpies by 0.08 eV per atom and volumes by 2% on average. Its competing phases and elements may have used any of our builds. Put on one zero, their energies agreed within 0.13 meV per atom in nine of ten, but about one magnetic run in fifty ended in another state."}, "notes": ["A learned potential took the relaxation's first steps, and DFT finished it. No distortion of lower symmetry was looked for, except any that an order of spins or orbitals brings, so the crystal may be unstable against one.", "In our tests the cohesive energies of 22 transition metals missed by 0.4 eV per atom on average, and a compound carries its elements' errors in proportion.", "The states at the Fermi level are averaged over about 0.1 eV.", "The formation energy is relative to antiferromagnetic bcc Cr and fcc Pt.", "r²SCAN puts the magnetic metals Cr, Fe and Co too low in energy beside many of their compounds, so one that has been made can seem unstable, most of all where that element is among its competing phases. In our tests, the formation energies of CoSb, Co₂P, Zr₂Co, HfCo₂, FeGe, FeSi and Cr₃Si lay about 0.1 to 0.2 eV per atom above measured ones, but those of Pt's alloys with Cr or Fe (CrPt₃, FePt, FePt₃ and Fe₃Pt) lay about as far below.", "r²SCAN can give a metal moments that are too large, or that the real one lacks, and can choose the wrong order.", "r²SCAN's large moments on Cr made several metals' volumes over 5% too large in our tests."], "structure": {"cell": {"a": 2.745, "c": 11.581}, "sites": [["Cr", "2a", 0, 0, 0], ["Pt", "4e", 0, 0, 0.342]], "relaxed_in": "r²SCAN", "before_relaxation": {"source": "a calculated one from the Alexandria database", "space_group": "I4/mmm", "cell": {"a": 2.708, "c": 11.682}, "sites": [["Cr", "2a", 0, 0, 0], ["Pt", "4e", 0, 0, 0.3453]]}}, "values": {"formation_energy_eV_per_atom": -0.413, "energy_above_hull_meV_per_atom": 0, "cohesive_energy_eV_per_atom": 5.36, "band_gap_eV": 0.0, "states_at_fermi_level_per_eV_per_atom": 0.56, "unenhanced_sommerfeld_coefficient_mJ_per_K2_per_mol_of_atoms": 1.31, "density_g_per_cm3": 16.83, "volume_Å3_per_atom": 14.54, "magnetic_order": "antiferromagnetic", "kind_of_order_is_decided_in_this_method": true, "net_moment_μB_per_formula_unit": 0.0, "formation_energy_with_spin_orbit_eV_per_atom": -0.393, "band_gap_with_spin_orbit_eV": 0.0, "states_at_fermi_level_with_spin_orbit_per_eV_per_atom": 0.62, "dimensions_of_bonding": 3, "is_polar": false, "nearest_neighbours_Å": {"Cr–Pt": 2.67}, "neighbours": {"Cr": "8 Pt at 2.67 Å and 4 Cr at 2.74 Å [cuboctahedron]", "Pt": "4 Cr at 2.67 Å and 8 Pt (4 at 2.74 and 4 at 2.88 Å) [cuboctahedron]"}, "lowest_mixture_of_other_formulas": [{"formula": "Cr2Pt3", "space_group": "I4/mmm", "share_of_atoms": 0.556, "formation_energy_eV_per_atom": -0.437, "structure_is_from": "our own calculations"}, {"formula": "CrPt3", "space_group": "Pm-3m", "share_of_atoms": 0.444, "formation_energy_eV_per_atom": -0.334, "structure_is_from": "the Materials Project"}], "energy_above_that_mixture_meV_per_atom": -21}, "notes_on_the_results": {"notes": ["The values with spin–orbit coupling rest on a further run, with no atom moved and the spins started along c. All the others leave it out. In our tests on six compounds, our DFT code and VASP differed by 0.01 eV per atom on average in the coupling's effect on the formation energy. The coupling's change in the states at the Fermi level is only rough, above all near a band's edge, since its tetrahedra aren't corrected for the bands' curvature.", "The hull is built from a list of measured and predicted phases of these elements, in the same method. Most of those were relaxed by a learned potential and then loosely by DFT, which in a few left the potential's cell as it was. Where a further search of such a phase's structure and magnetic order ended lower and lowers the hull, that result counts.", "Another structure of this formula, one built by analogy with a form of VPt₂, in space group Immm, lies 62 meV per atom above the crystal.", "The relaxed crystal is itself among the listed phases, one from our own calculations."]}, "run_times": {"relaxation_and_ground_state": ["The learned potential PET-OMat, first guess at the structure, which DFT may not use (3 atoms): 11 s on 4 vCPUs (AMD EPYC).", "Our DFT code, r²SCAN single point, 12 runs: from 3 s (3 atoms, 675 k-points, light settings) to 33 s (12 atoms, 288 k-points, spin-polarised, light settings) on 4 vCPUs, summing to 2.5 min.", "Our DFT code, r²SCAN relaxation, 4 runs (spin-polarised): from 12 s (3 atoms, 1,125 k-points, 6 steps) to 54 s (6 atoms, 972 k-points, 4 steps) on 4 vCPUs, summing to 2.0 min.", "Our DFT code, r²SCAN single point with band energies (6 atoms, 972 k-points, bands at 375 k-points, spin-polarised): 56 s on 4 vCPUs (Intel Xeon Platinum 8259CL).", "Our DFT code, r²SCAN single point with density of states (6 atoms, 256 k-points, 2,048-point k-mesh for the density of states, spin-polarised): 33 s on 4 vCPUs (AMD EPYC).", "Our DFT code, r²SCAN+SOC single point with density of states (6 atoms, 256 k-points, 2,048-point k-mesh for the density of states): 18 s on 16 vCPUs (AMD EPYC).", "Together these used 29 vCPU-minutes."]}}